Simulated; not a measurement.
{"formula": "La2ScTaO7", "space_group": "Imma", "property": "band gap under pressure", "method": {"name": "r²SCAN, from cells of slightly less and more volume with the shape and atoms relaxed, at 0 K", "program": "dft", "known_error": "In our tests of r²SCAN on nine mostly stiff crystals without moments, the gap's dE/d ln V was on average 1.0 eV from the measured one and its dE/dP 7 meV per GPa, though a soft crystal's error per GPa can be many times that."}, "notes": ["The slopes leave out spin–orbit coupling, which can change them.", "The remaining notes are on the crystal's structure and ground state.", "In a wide-gap oxide of Ti, V, Nb, Ta, Mo or W, the gap in r²SCAN is typically 0 to 15% below the measured edge of absorption, by our tests."], "caution": "Some of these results are doubtful; see the notes after them.", "values": {"gap_slope_with_pressure_meV_per_GPa": 7.0, "gap_slope_with_log_volume_eV": -1.19, "least_direct_gap_slope_with_log_volume_eV": -0.57, "hydrostatic_bulk_modulus_GPa": 171}, "structure": {"cell": {"a": 7.511, "b": 7.59, "c": 10.667}, "sites": [["La", "4a", 0, 0, 0], ["La", "4c", 0.25, 0.25, 0.25], ["Sc", "4d", 0.25, 0.25, 0.75], ["Ta", "4b", 0, 0, 0.5], ["O", "4e", 0, 0.25, 0.1281], ["O", "4e", 0, 0.25, 0.4371], ["O", "4e", 0, 0.25, 0.8415], ["O", "16j", 0.1931, 0.0375, 0.624]], "relaxed_in": "r²SCAN", "starting_structure": "a guess, made by putting other elements into another crystal's structure, and relaxing or resizing it with learned potentials"}, "ground_state": {"method": "r²SCAN", "program": "dft", "energy_above_hull_meV_per_atom": 0, "band_gap_eV": 3.97, "band_gap_with_spin_orbit_eV": 3.89, "magnetic_order": "none"}, "notes_on_the_results": {"notes": ["With 2% less and more volume (steps of 0.02 in ln V), and the shape and atoms relaxed, the pressure changes by +3.56 and −3.26 GPa, which is a bulk modulus of 171 GPa. Each 1% of volume changes a by 0.38%, b by 0.28% and c by 0.34%.", "The r²SCAN gap changes by +23 meV when squeezed and by −24 meV when stretched, so dE/d ln V is −1.19 eV and dE/dP is 7.0 meV per GPa.", "The least direct gap changes by +11 meV when squeezed and by −12 meV when stretched, so its dE/d ln V is −0.57 eV and its dE/dP is 3.4 meV per GPa.", "A slope of under 1 eV in the volume is within the method's error, so even its sign is unsure."]}, "run_times": {"this_property": ["r²SCAN relaxation in a fixed cell, 6 runs (22 atoms, 5×5×5 k-mesh): from 13 s (2 steps) to 22 s (4 steps) on 16 vCPUs (AMD EPYC), summing to 1.7 min.", "r²SCAN single point with band energies, 3 runs (22 atoms, 3×3×3 k-mesh): from 9 s to 11 s (both of those: bands at 39 k-points) on 16 vCPUs (AMD EPYC), summing to 31 s.", "Together these used 36 vCPU-minutes."]}}